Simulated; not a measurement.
{"formula": "Ru3Zn", "space_group": "P-6m2", "property": "optical response and colour of a metal", "method": {"name": "r²SCAN", "program": "dft", "known_error": "In our tests on 21 metals, its reflectance near 633 nm missed the measured one by 4 percentage points in the median, but by 19 to 28 in copper, TiN and AuAl₂, and in an earlier test by 38 in VN."}, "notes": ["The spectrum is that of independent particles, without local fields or spin–orbit coupling. The free electrons' damping isn't calculated, but taken as 0.1 eV. The transitions between bands are smeared by 0.1 eV, and their lifetimes, which would smooth peaks and dips, are left out.", "A reflectance is a flat surface's at normal incidence, and the colour is that of its mirror reflection in daylight. They and ε are means over polarisations. The film is free-standing and has that mean ε, and the sunlight is AM1.5G. The sphere is far smaller than the wavelength, and a value for a range is a mean over photon energy. The dip is the lowest clear local minimum from 390 to 750 nm, and its place is only rough.", "The lowest plasmon is taken as the first energy at which ε₁ rises through zero with an ε₂ under 2, or under 5 if that zero is sharp. The strongest peak of energy loss can lie far higher. Over 8 eV ε₁ often grazes zero, so the plasmon can be many eV wide, and another zero could have counted. Its energy hasn't been tested against measurement."], "values": {"unscreened_plasma_energy_of_free_electrons_eV": 5.85, "least_unscreened_plasma_energy_over_polarisations_eV": 3.43, "polarisation_of_plasmon_and_onset": "across c", "lowest_plasmon_eV": 11.69, "interband_onset_eV": null, "reflectance_percent": {"450 nm": 67, "550 nm": 73, "633 nm": 73, "650 nm": 72}, "permittivity_at_633_nm": {"ε1": -15, "ε2": 59}, "dip_in_reflectance": {"wavelength_nm": 460, "reflectance_percent": 65}, "interband_ε2": {"0.5 eV": 28, "0.75 eV": 49, "1 eV": 83, "1.25 eV": 71, "1.5 eV": 58, "2 eV": 56, "3 eV": 27, "5 eV": 8.5}, "plasmonic_quality_−ε1/ε2_at_633_nm": 0.25, "colour_CIELAB": {"L*": 88, "a*": 0, "b*": 4, "C*": 4}, "sunlight_absorbed_by_an_opaque_piece_percent": 30, "daylight_through_a_10_nm_film_percent": 8, "width_of_hyperbolic_range_eV": 0.15, "absorption_of_a_small_sphere_in_water_um2_per_um3": {"400 to 700 nm": 6.8, "700 to 1350 nm": 2.3}, "mean_interband_ε2_from_800_to_2500_nm": 61}, "structure": {"cell": {"a": 2.712, "c": 8.527}, "sites": [["Ru", "1a", 0, 0, 0], ["Ru", "2h", "1/3", "2/3", 0.2427], ["Zn", "1b", 0, 0, 0.5]], "relaxed_in": "r²SCAN", "starting_structure": "a calculated one from the Alexandria database"}, "ground_state": {"method": "r²SCAN", "program": "dft", "energy_above_hull_meV_per_atom": 37, "magnetic_order": "none"}, "notes_on_the_results": {"notes": ["The free electrons' plasma energy is 5.85 eV (6.7 across c and 3.4 along c). The plasmon is given for light polarised across c, where the crystal conducts best. That polarisation's ε₁ first rises through zero at 0.97 eV, but with an ε₂ of 39 that is too damped to count as a plasmon. The lowest zero that is sharp, or has little loss, is the plasmon at 11.69 eV.", "Up to 8 eV, the mean ε₂ of the transitions between bands has a local peak of 82 at 1.0 eV. For light polarised across c, the ε₂ of the transitions between bands is already over 1 at 0.3 eV, the lowest energy that is looked at, so no onset is given. A clear window, in which it stays under 1 just above the plasmon, is looked for only where the plasmon lies under 5 eV.", "At 633 nm, by axis, ε is −1.7 + 59i across c and −40 + 60i along c. Depending on the polarisation, it reflects 70% across c and 80% along c, a contrast of 11 points by the unrounded values.", "The absorption of a small sphere of it in water has no strong, clear peak between 0.5 and 5 eV, but rises to 49 μm² per μm³ by 5 eV. The sphere's plasmon needs ε₁ near −3.5 and a small ε₂.", "From 0.48 eV to 0.63 eV the crystal is hyperbolic: ε₁ is negative for one polarisation and positive for another, and in both larger in size than ε₂. The loss matters least at 0.58 eV, where ε is −65 + 42i across c and 87 + 60i along c. Its lower end is set by the positive ε₁, and just beyond it ε is 71 + 72i along c. Its upper end is set by the negative ε₁, and just beyond it ε is −43 + 44i across c."]}, "run_times": {"this_property": ["r²SCAN single point with independent-particle optics (4 atoms, 1,280 k-points, 65 bands, k·p interpolation between the k-points): 57 s on 4 vCPUs (Intel Xeon)."]}}